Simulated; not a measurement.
{"formula": "PdAu4", "space_group": "C2/m", "property": "electric field gradients and quadrupole couplings", "method": {"name": "r²SCAN", "program": "dft", "known_error": "These runs use's own PAW data, which differ from the ground state's."}, "notes": ["The gradients are for atoms at rest. Vzz is the tensor's principal value of largest size. A coupling is the size of eQVzz/h, for the isotope's tabulated quadrupole moment Q (Stone, IAEA, INDC(NDS)-0833, 2021). A site's number counts its element's sites in the structure's order.", "Spin–orbit coupling is left out, which can move the gradients at and beside Au. In our tests it moved some heavy elements' by next to nothing, and Bi's in Bi₂Se₃ by over half."], "caution": "Some of these results are doubtful; see the notes after them.", "structure": {"cell": {"a": 7.544, "b": 4.873, "c": 4.965, "beta": 110.32}, "sites": [["Pd", "2a", 0, 0, 0], ["Au", "4i", 0.1996, 0, 0.6008], ["Au", "4i", 0.3985, 0, 0.197]], "relaxed_in": "r²SCAN", "starting_structure": "a calculated one from the Alexandria database"}, "values": {"sites": {"Pd": {"Vzz_1e21_V_per_m2": null}, "Au1": {"Vzz_1e21_V_per_m2": -3.2, "asymmetry": 0.28, "Vzz_axis": "along its bonds to Au and Pd", "isotope": "197Au", "quadrupole_coupling_size_MHz": 42.3, "highest_NQR_line_MHz": 21.4}, "Au2": {"Vzz_1e21_V_per_m2": -3.84, "asymmetry": 0.35, "Vzz_axis": "towards a neighbouring Au", "isotope": "197Au", "quadrupole_coupling_size_MHz": 50.7, "highest_NQR_line_MHz": 25.9}}}, "ground_state": {"method": "r²SCAN", "program": "dft", "energy_above_hull_meV_per_atom": 18, "magnetic_order": "none"}, "notes_on_the_results": {"notes": ["In 10²¹ V/m², Vzz comes out as +0.4 (asymmetry 0.49) at Pd. That isn't given as a value, since it changes much with the k-points.", "At Au1, a coarser mesh of k-points changes the gradient by 6%.", "At Au2, a coarser mesh of k-points changes the gradient by 6%.", "By Löwdin's projections in the DFT code, Au1's d orbitals hold 9.76 electrons, and dxy + dx²−y² − (dxz + dyz)/2 − dz² is +0.01, with z along the axis of Vzz; Au2's d orbitals hold 9.76 electrons, and dxy + dx²−y² − (dxz + dyz)/2 − dz² is +0.01, with z along the axis of Vzz. These counts move charge from anions to cations, so they compare only between sites with like neighbours, and to about 0.03 electron. A positive imbalance makes Vzz more positive, but uneven p orbitals, which aren't counted, often outweigh it.", "The gradient at Au1 and Au2 is less sure than the known error says. Those of linear gold(I) were 11 to 38% too small, and those of square-planar gold(III) up to 1.9 mm/s off, most of all where the measured one is near zero.", "The remaining notes are on the crystal's structure and ground state.", "Another structure of this formula, one built by analogy in space group P4_2/m, lies 14 meV per atom below the crystal."]}, "run_times": {"this_property": ["r²SCAN single point with electric field gradients (5 atoms, 4,608 k-points): 26 s on 16 vCPUs (Intel Xeon).", "r²SCAN single point with electric field gradients on a coarser k-mesh as a check (5 atoms, 2,156 k-points): 40 s on 4 vCPUs (Intel Xeon).", "r²SCAN single point (5 atoms, 1,089 k-points): 37 s on 4 vCPUs (AMD EPYC).", "Together these used 12 vCPU-minutes."]}}